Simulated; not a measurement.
{"film": "amorphous In–Ga–Zn oxide (In:Ga:Zn = 1:2:1)", "defect": "one H in an oxygen vacancy", "method": "Plane-wave PAW DFT in VASP 6.6.1, with the potentials In_d, Ga_d_GW, Zn, O and H, at 450 eV, in a periodic amorphous cell of about 72 metal atoms, made self-consistent at the one k-point (¼, ¼, ¼). Each run begins with a rough one in PBEsol, which in a charged cell gives a BRMIX warning, as it starts from neutral atoms. Every run is a single point at a structure that r²SCAN relaxed in our DFT code, in a cell that a learned potential had quenched. A defect's structure is a minimum from a search about one site. It needn't be the lowest there, nor its charge the stable one. The cell has one defect for about 100 O, and a uniform background cancels any charge. Its O are matched to the perfect film's by the least movement, which also names any vacant site, and a distance from the defect is from the nearest of that site and its H. r²SCAN and LAK are meta-GGAs, and HSE06 is a screened hybrid. A shift is a core electron's binding energy, as XPS sees it, less its element's mean in the perfect cell. An initial-state shift has no hole, and is that of the depth of r²SCAN's 1s level, for the metals too. A shift with the hole comes from the cost in total energy of taking an electron from one atom's O 1s, In 3d, Ga 2p or Zn 2p shell and out of the cell, while the valence electrons relax, without spin, and the atoms and the other core electrons are held. That cost less the 1s level's depth is set against its mean over eight O, or two atoms of that metal, drawn at random from the perfect cell, and the difference is added to the initial-state shift. A defect's cell is aligned with the perfect one on the levels of the half of the atoms that lie furthest from the defect. The atoms described are any hydroxyl's O, the nearest metal to any H on metal and, where electrons are trapped, the nearby metal or pair of metals whose spheres gain most s electrons in r²SCAN. Beside an H, those must also match the metals that hold the electrons in our DFT code. If that leaves no O or no metal, the most changed one is added, which is that within 4 Å whose 1s level the defect moves most, up or down. In, Ga and Zn count as bonded to O within 2.65, 2.35 and 2.5 Å, and to H within 2.45, 2.2 and 2.25, and H to O within 1.3.", "film's_making": "The film is modelled by 8 cubic, periodic and stoichiometric cells of 171 atoms, with no surface and no hydrogen of their own. A learned potential cooled each from a melt, at 10 K/ps from 1,900 to 700 K, at no pressure. r²SCAN relaxed the cells to zero pressure, though a cube keeps a shear stress of about 1 GPa, and aged them: it put a vacancy (neutral, and +2) or a proton at each O, or a hydride beside each metal atom, relaxed, undid that and relaxed again, and kept any form that was over 0.04 eV lower with no O–O or metal–metal bond. A wider search can still find lower ones. A sputtered or ALD film isn't made so, and its structure may differ.", "known_errors": "An initial-state shift can have the wrong sign beside a defect: in our first 450 or so defects, r²SCAN's hole added 0.4 to 1.0 eV at a hydroxyl, and took 0.3 to 1.0 eV from a metal with trapped electrons, 0.2 ± 0.1 from a hydride's metal and 0.1 ± 0.2 from an O beside a vacancy. Beside a charged defect that was alone, with no free carriers, the shifts would be roughly 0.2 eV higher for each positive charge and lower for each negative one, which can be 100% of them, and that isn't added. The few drawn atoms leave the zero of the shifts with a hole unsure by about 0.04 eV, or 8% of a shift of 0.5 eV. In five defects' cells, a cutoff of 600 eV or four k-points moved r²SCAN's shifts by at most 0.01 eV, or 2% of their mean size. Between gases, such shifts were within about 5% of those of PySCF with all electrons, though each metal had only two or three gases. No larger cell was tried, and no second code has repeated a film.", "lab_check": "Against hydroxyls' measured O 1s shifts in eight crystalline hydroxides and oxyhydroxides, r²SCAN's were 14% (0.16 eV) off on average, mostly too small, which passes our bar of 25%. LAK's and HSE06's were 12% off. In amorphous InGaZnO₄, ZnGa₂O₄ and ZnAl₂O₄, seven separations of O 1s from a metal's line, less the same in that metal's own oxide, were 92% (0.23 eV) off in r²SCAN, which misses that bar, though the sources themselves scatter by 0.1 to 0.3 eV. The shifts of metal–metal bonds in GaSe and InSe had the right sign and were 33% too small, but are too few for a test. No shift at a vacancy or a hydride was checked.", "series": "XPS shifts: single H atoms in oxygen vacancies in amorphous In–Ga–Zn oxide (In:Ga:Zn = 1:2:1)", "cell": {"name": "cell 6, site 119", "atoms_with_no_defect": "In18 Ga36 Zn18 O99", "side_Å": 13.02, "film's_density_g/cm³": 5.66}, "charge": "+1", "hydrogen_is": "H on metal", "metals_about_the_vacant_site_in_the_perfect_film": "InGa2", "atoms_within_4_Å_of_the_defect_or_described_below,_by_their_numbers_in_this_cell,_xyz_in_Å": "the vacant site: 0.05 0.32 0.03; H 170: 0.00 0.00 0.00; Ga 25: 1.49 -0.28 -0.30; Ga 53: -1.48 -1.64 1.32; O 140: -2.07 1.74 0.58; O 87: 2.50 1.29 -0.49; O 134: -0.98 -0.30 2.54; O 95: -2.55 -1.23 -0.12; In 9: -0.95 2.84 -0.79; O 83: 0.06 -0.71 -2.81; In 4: -0.89 1.86 2.32; O 129: 2.01 -1.63 -1.49; O 104: 2.63 -0.97 1.04; O 169: -0.04 -2.74 1.30; O 130: 0.36 3.22 1.05; Zn 64: -3.07 0.56 -0.67; O 75: -2.07 1.68 -2.11; Zn 55: 1.56 -2.09 2.26; Ga 39: -0.10 -2.53 -2.56; Ga 49: 2.30 2.47 -1.88; O 99: 0.75 3.47 -1.81; In 14: -1.61 0.21 -3.47; Zn 57: 3.74 0.76 1.00", "atoms": [{"line": "O 1s of atom 140", "is": "the most changed O within 4 Å", "neighbours_(and_how_many_O_each_metal_has)": "Zn at 1.99 Å (4 O), Zn at 2.02 Å (5 O), In at 2.09 Å (5 O), In at 2.11 Å (6 O)", "from_the_defect_Å": 2.61, "in_the_perfect_film": "Zn at 1.96 Å (4 O), Zn at 1.98 Å (5 O), In at 2.08 Å (6 O), In at 2.10 Å (6 O)", "moved_from_there_Å": 0.2, "initial-state_shift_in_r²SCAN_eV": -0.23, "of_which_the_change_from_the_perfect_film_eV": 0.22, "shift_with_the_hole_eV": {"r²SCAN": -0.39, "LAK": -0.44, "HSE06": -0.4}}, {"line": "Ga 2p of atom 25", "is": "the nearest metal to an H on metal", "neighbours": "O at 1.87, 1.88 and 1.89 Å; H at 1.55 Å; nearest metal Zn at 2.80 Å", "from_the_defect_Å": 1.55, "in_the_perfect_film": "O at 1.81, 1.85, 1.86 and 1.88 Å; nearest metal Zn at 2.75 Å", "moved_from_there_Å": 0.23, "initial-state_shift_in_r²SCAN_eV": 0.09, "of_which_the_change_from_the_perfect_film_eV": 0.17, "shift_with_the_hole_eV": {"r²SCAN": -0.06, "LAK": -0.06, "HSE06": -0.11}}], "other_atoms_within_4_Å": {"columns": "the atom (and its neighbours), its distance from the defect in Å, its initial-state shift in r²SCAN, and the change in that from the perfect film, in eV", "rows": ["Ga 53 (4 O) 2.57 0.29 0.37", "O 87 (Ga2Zn) 2.69 -0.01 -0.01", "O 134 (In2Ga2) 2.73 0.46 0.11", "O 95 (GaZn2) 2.83 -0.13 0.11", "In 9 (5 O, was 6 O) 2.84 -0.07 0.18", "O 83 (In2Ga) 2.90 -0.23 -0.02", "In 4 (6 O) 2.91 -0.18 0.13", "O 129 (In2Ga) 2.99 0.15 -0.05", "O 104 (InGaZn2) 2.99 0.08 -0.01", "O 169 (InGaZn) 3.03 0.25 0.15", "O 130 (In3Ga) 3.10 0.05 0.04", "Zn 64 (4 O, was 5 O) 3.19 0.02 0.16", "O 75 (In2Zn2) 3.31 -0.29 0.12", "Zn 55 (4 O) 3.45 0.03 0.00", "Ga 39 (4 O) 3.60 0.00 -0.05", "Ga 49 (4 O) 3.66 -0.20 0.01", "O 99 (InGaZn) 3.72 -0.20 -0.01", "In 14 (4 O) 3.83 -0.19 0.11", "Zn 57 (4 O) 3.84 0.11 -0.02"]}, "initial-state_shifts_in_r²SCAN_of_the_cell's_98_O": {"mean_change_from_the_perfect_film_of_the_11_within_4_Å_eV": 0.06, "greatest_eV": {"here": 1.02, "at_the_same_sites_in_the_perfect_film": 1.08}, "number_over_+0.8_eV": {"here": 3, "at_the_same_sites_in_the_perfect_film": 3}}, "rough_addition_to_the_shifts_beside_the_defect_if_it_were_alone,_with_no_background_or_free_carriers,_as_a_point_charge_in_the_film's_calculated_static_permittivity_eV": 0.21, "mean_seconds_for_one_hole_on_16_vCPUs,_with_the_last_two_starting_from_r²SCAN's_orbitals": {"the start in PBEsol": 276, "r²SCAN": 463, "LAK": 514, "HSE06": 2851}, "run_times": ["r²SCAN ground state, with core levels and field gradients, in VASP, 2 runs (171 atoms): 750 to 1,251 s each on 16 vCPUs (AMD EPYC).", "single points with a core hole in r²SCAN, then LAK, then HSE06, in VASP, 2 runs (171 atoms): 3,769 to 4,440 s each on 16 vCPUs (AMD EPYC).", "LAK ground state, with core levels and field gradients, in VASP (171 atoms): 879 s on 16 vCPUs (AMD EPYC).", "HSE06 ground state, with core levels and field gradients, in VASP (171 atoms): 3,046 s on 16 vCPUs (Intel Xeon)."]}